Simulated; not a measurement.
{"formula": "Sc9ZrIn2", "space_group": "P4/mmm", "property": "relaxed structure and formation energy", "method": {"name": "r²SCAN", "program": "dft", "known_error": "On alloys and other crystals with few anions or none in our tests, it missed measured formation enthalpies by 0.05 eV per atom and volumes by 1.5% on average. Its competing phases and elements may have used any of our builds. Put on one zero, their energies agreed within 0.13 meV per atom in nine of ten, but about one magnetic run in fifty ended in another state."}, "notes": ["A learned potential took the relaxation's first steps, and DFT finished it. No distortion of lower symmetry was looked for, except any that an order of spins or orbitals brings, so the crystal may be unstable against one.", "The hull is built from a list of measured and predicted phases of these elements, in the same method. Most of those were relaxed by a learned potential and then loosely by DFT, which in a few left the potential's cell as it was.", "In our tests the cohesive energies of 22 transition metals missed by 0.4 eV per atom on average, and a compound carries its elements' errors in proportion.", "The states at the Fermi level are averaged over about 0.1 eV.", "A label such as Sc1 counts that element's sites, in the structure's order.", "The formation energy is relative to hcp Sc (ferromagnetic in r²SCAN, unlike the real metal; the moments lower that metal by about 40 meV per Sc atom), ω-Zr (lower in r²SCAN than its usual form) and tetragonal In.", "Our list of phases has no other structure of this formula, so none was compared.", "r²SCAN can give a metal moments that are too large, or that the real one lacks, and can choose the wrong order."], "caution": "Some of these results are doubtful; see the notes after them.", "structure": {"cell": {"a": 4.561, "c": 13.605}, "sites": [["Sc", "1a", 0, 0, 0], ["Sc", "2e", 0, 0.5, 0.5], ["Sc", "2g", 0, 0, 0.3384], ["Sc", "4i", 0, 0.5, 0.1673], ["Zr", "1c", 0.5, 0.5, 0], ["In", "2h", 0.5, 0.5, 0.3347]], "relaxed_in": "r²SCAN", "before_relaxation": {"source": "a calculated one from the Alexandria database", "space_group": "P4/mmm", "cell": {"a": 4.524, "c": 13.714}, "sites": [["Sc", "1a", 0, 0, 0], ["Sc", "2e", 0, 0.5, 0.5], ["Sc", "2g", 0, 0, 0.3369], ["Sc", "4i", 0, 0.5, 0.1658], ["Zr", "1c", 0.5, 0.5, 0], ["In", "2h", 0.5, 0.5, 0.3351]]}}, "values": {"formation_energy_eV_per_atom": -0.215, "energy_above_hull_meV_per_atom": 41, "cohesive_energy_eV_per_atom": 4.11, "band_gap_eV": 0.0, "states_at_fermi_level_per_eV_per_atom": 0.78, "unenhanced_sommerfeld_coefficient_mJ_per_K2_per_mol_of_atoms": 1.84, "density_g_per_cm3": 4.26, "volume_Å3_per_atom": 23.58, "magnetic_order": "antiferromagnetic", "kind_of_order_is_decided_in_this_method": false, "net_moment_μB_per_formula_unit": 0.0, "dimensions_of_bonding": 3, "is_polar": false, "nearest_neighbours_Å": {"Sc–Sc": 3.17, "Sc–In": 3.2, "Sc–Zr": 3.22}, "neighbours": {"Sc1": "8 Sc at 3.22 Å and 4 Zr at 3.22 Å [cuboctahedron]", "Sc2": "8 Sc (4 at 3.17 and 4 at 3.22 Å) and 4 In at 3.20 Å [cuboctahedron]", "Sc3": "8 Sc (4 at 3.17 and 4 at 3.26 Å) and 4 In at 3.23 Å [cuboctahedron]", "Sc4": "8 Sc (6 at 3.22 and 2 at 3.26 Å), 2 Zr at 3.22 Å and 2 In at 3.22 Å [cuboctahedron]", "Zr": "12 Sc at 3.22 Å [cuboctahedron]", "In": "12 Sc (4 at 3.20, 4 at 3.22 and 4 at 3.23 Å) [cuboctahedron]"}, "lowest_mixture_of_other_formulas": [{"formula": "Sc3In", "space_group": "P6_3/mmc", "share_of_atoms": 0.667, "formation_energy_eV_per_atom": -0.382, "structure_is_from": "the Materials Project"}, {"formula": "Sc", "share_of_atoms": 0.24}, {"formula": "ScZr8", "space_group": "P6/mmm", "share_of_atoms": 0.094, "formation_energy_eV_per_atom": -0.02, "structure_is_by_analogy": true}], "energy_above_that_mixture_meV_per_atom": 41}, "notes_on_the_results": {"notes": ["The magnetic order is undecided, since the lowest states are too close to rank with confidence."]}, "run_times": {"relaxation_and_ground_state": ["The learned potential PET-MAD, first guess at the structure, which DFT may not use (12 atoms): 13 s on 4 vCPUs (AMD EPYC).", "r²SCAN single point, 5 runs (12 atoms): from 12 s (144 k-points, light settings) to 1.7 min (144 k-points, spin-polarised, light settings) on 4 vCPUs (AMD EPYC), summing to 3.1 min.", "r²SCAN single point, 11 runs (spin-polarised): from 13 s (12 atoms, 144 k-points, light settings) to 2.4 min (24 atoms, 196 k-points) on 16 vCPUs (AMD EPYC), summing to 8.4 min.", "r²SCAN relaxation (12 atoms, 128 k-points, spin-polarised, 7 steps): 32 s on 16 vCPUs (AMD EPYC).", "r²SCAN single point, 4 runs (24 atoms, 72 k-points, spin-polarised, light settings): 2.6 to 14 min each on 16 vCPUs (AMD EPYC), summing to 32 min.", "r²SCAN single point with band energies (24 atoms, 196 k-points, bands at 57 k-points, spin-polarised): 86 s on 16 vCPUs (AMD EPYC).", "Together these used 11 vCPU-hours."]}}